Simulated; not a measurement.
{"title": "HCl breaking the Si–Si back bond of (*Si)₃SiBr, on Si(111), with one Br on each top Si atom", "sort": "cleavage of a back bond", "process": "chemical etching, by neutral molecules or atoms in a vacuum, with no ions, light or solvent", "equation": "(*Si)₃SiBr + HCl(g) → (*Si)₂SiBrCl + *SiH", "notation": "A star marks an atom that is bound to the rest of the solid, a dot a dangling bond, and (g) one molecule or atom in the gas.", "surface": "Si(111), with one Br on each top Si atom. It was made from the H-ended face, with Br in place of each H.", "molecules": ["HCl, hydrogen chloride"], "series": [{"series": "A molecule breaks one of a surface atom's bonds (the proton's relay: none; the surface: Si(111), with one Br on each top Si atom; the site: 1; the bond: to *Si (a back bond); the atom's end groups: Br; the atom's bonds to the solid: 3)", "what_changes": "the etchant", "here": "HCl"}, {"series": "A molecule breaks one of a surface atom's bonds (the etchant: HCl; the proton's relay: none; the atom's end groups: Br; the atom's bonds to the solid: 3; the kind of bond: one to the solid)", "what_changes": "the surface and its site", "here": "Si(111), with one Br on each top Si atom; site 1; (*Si)₃SiBr; bond to *Si (a back bond)"}, {"series": "A molecule breaks one of a surface atom's bonds (the etchant: HCl; the proton's relay: none; the surface: Si(111), with one Br on each top Si atom; the site: 1; the atom's end groups at first: Br; the kind of bond: one to the solid; the earlier steps' gas: Br₂)", "what_changes": "the number of earlier steps on that atom", "here": "0, (*Si)₃SiBr, bond to *Si (a back bond)"}], "method": {"slab": "The slab was cut from the bulk crystal, with 3 bilayers and an H-capped back. The lowest bilayer and its H are held. For this record DFT relaxed all but the 27 held atoms of the slab's 72 (Si₅₄H₉Br₉), in a periodic cell of 11.53 by 11.53 Å at 120° (1.15 nm²) that is 27.5 Å high. The cell's sides and the held atoms' places were set beforehand, with our DFT code, another plane-wave PAW code.", "dft": "Plane-wave PAW DFT in VASP 6.6.1, with a cutoff of 500 eV, a 2×2 mesh of k-points shifted from Γ by 0.5 and 0.5 of a step, Gaussian smearing of 0.01 eV and a dipole correction. Each gas is one molecule in a box, at the same cutoff. The PAW datasets are VASP's Br_GW, Cl_h, H_GW and Si, whose projectors are applied in real space on slabs. Structures were converged on r²SCAN+rVV10's own forces, to 0.03 eV/Å unless a doubt says otherwise, by our optimiser, in which a learned potential only chooses the next point. Each energy is then a single point from a fresh start, with its total moment held at a whole number. Where a closed shell on a slab had orbitals that polarise easily, or a narrow gap, a start with opposed moments was tried too, and a triplet if that won, if the gap was narrow or, in r²SCAN+rVV10, if one atom had filled and empty levels close together. A molecule with a small gap was tried at other total moments. Other methods began from r²SCAN+rVV10's moments, and on a slab kept an open shell's total. The lowest state is given, and that search can miss a lower one. The values in HSE06-D3(BJ), rev-vdW-DF2 and RPBE are such single points on r²SCAN+rVV10's structures, and not those methods' own minima or saddles. RPBE has no dispersion term, so can put a state that dispersion binds, as it does a large adsorbed molecule, far too high. Short launches in RPBE start each run, seed its spins, and print the charges of r²SCAN+rVV10's orbitals, which they then hold still. Their energies and forces, of which VASP can warn, aren't used. HSE06's exact exchange is on VASP's coarser grid (PRECFOCK = Fast), which by an estimate puts about 1% of such cases off by 0.02 to 0.05 eV, or over 10% of a small value.", "search": "Paths were searched with the potential PET-MAD (PET-MAD-S 1.6, learned from r²SCAN without spin), with D3(BJ) added. From 3 choices of reacting atoms it relaxed 109 poses with the bonds half made, tried to climb from 15 of them to saddles, and drove the bonds from 10 other starts, and found 11 paths, repeats included. 5 of the lowest paths were then tried in DFT. The record gives one that runs downhill from the gas if there is one, and otherwise the lowest, preferring those without side reactions. Each saddle has a negative curvature in DFT, and was followed down on both sides. A lower path, or another reaction altogether, may exist. Any barrier between the gas and the path's start wasn't searched for in DFT. Beside those counts, a second search from 34 new starts, with another learned potential, offered DFT two further paths. The lowest product was also sought by a second search, from new starts.", "zero_point_terms": "They are harmonic, from the vibrations of 10 atoms at and around the reacting bonds, with all the others held. DFT's are from central differences of 0.03 Å, which soften the turning of an X–H, so that a free H₂'s or HF's reads up to about 200i cm⁻¹. "}, "known_errors": ["Where 17 saddles from the same search were set against experiments, mostly for small molecules on silicon and metals, r²SCAN+rVV10's energy from the gas was off by 0.38 eV on average (70% of their mean size), and too low in 16. Against seven measured activation energies of eliminations from silanes, halodisilanes and germanes in the gas, r²SCAN+rVV10 with zero-point terms was off by 0.18 eV on average (8%), and missed our mark on the changes between like reactions (0.28 eV off, or about 100% of their mean size). On those molecules ωB97M-V (7%) and CCSD(T) (5%) met our marks. The highest step of one atom's removal didn't predict the measured activation energies of eight whole etches of Si and SiO₂, and missed our mark. Three of those, all by halogens or their atoms, had a stage for which no path to a stable product was found, and the other five were off by 0.8 eV on average (about 80%). These checks, and any counts of repeated searches, are from calculations in our DFT code, another code. The quickest 26 of 28 steps that were searched afresh in both codes had the same sort of outcome, though in one a search found only a part of the path. Their r²SCAN+rVV10 barriers and other energies differed by a mean 0.018 eV (under 2%), and by at most 0.05 eV but for two reaction energies (0.13 and 0.28 eV), whose searches probably found different products. The other 2 weren't compared.", "In a random 44 steps with a whole barrier, a harder search from another seed moved that by a mean 0.04 eV (3%), and lowered no highest saddle by over 0.05 eV, but in two it found only a barrier 0.3 or 0.5 eV (5 or 48%) higher. Of eight with a partial or stray path, it lowered one by 1.05 eV (75% of those barriers' mean). Of 11 with no barrier, it gave a saddle in one. ", "Energies are electronic ones, extrapolated to no smearing, with no zero-point, thermal or entropy terms and no spin–orbit coupling. They hold for this slab and coverage, and the slab's size wasn't varied for this case."], "reacting_bonds": {"mechanism_searched": "The reacting Si atom gains Cl, and the Si atom from which it parts gains H.", "site_and_mechanism": "directly", "bonds_to_form": ["Si46–Cl73", "Si37–H74"], "bonds_to_break": ["Cl73–H74", "Si46–Si37"]}, "outcome": "One saddle was found on the path.", "values": [{"quantity": "barrier", "definition": "The energy of the saddle less that of the path's start.", "eV": {"r²SCAN+rVV10": 3.73, "HSE06-D3(BJ)": 3.7, "rev-vdW-DF2": 3.42, "RPBE": 4.23}, "agreement": "The slab's 3 methods with dispersion span 0.31 eV, or 8% of r²SCAN+rVV10's value.", "zero_point_term_to_add_eV": {"r²SCAN+rVV10": -0.04}}, {"quantity": "saddle's energy from the gas", "definition": "The energy of the saddle less that of the reactants apart. It's negative where the saddle lies below the gas's level.", "eV": {"r²SCAN+rVV10": 3.55, "HSE06-D3(BJ)": 3.51, "rev-vdW-DF2": 3.24, "RPBE": 4.27}, "agreement": "The slab's 3 methods with dispersion agree on the sign, and span 0.31 eV, or 9% of r²SCAN+rVV10's value. RPBE, without dispersion, has the same sign as r²SCAN+rVV10.", "zero_point_term_to_add_eV": {"r²SCAN+rVV10": -0.02}}, {"quantity": "reverse barrier", "definition": "The energy of the saddle less that of the path's end.", "eV": {"r²SCAN+rVV10": 1.53, "HSE06-D3(BJ)": 1.58, "rev-vdW-DF2": 1.37, "RPBE": 1.45}, "agreement": "The slab's 3 methods with dispersion span 0.21 eV, or 14% of r²SCAN+rVV10's value.", "zero_point_term_to_add_eV": {"r²SCAN+rVV10": -0.08}}, {"quantity": "largest rise", "definition": "Each method's own largest rise from one state to a later one, between the reactants and the products, among the states that it calculated. In r²SCAN+rVV10 it's from the path's start to the saddle.", "eV": {"r²SCAN+rVV10": 3.73, "HSE06-D3(BJ)": 3.7, "rev-vdW-DF2": 3.42, "RPBE": 4.27}, "agreement": "The slab's 3 methods with dispersion span 0.31 eV, or 8% of r²SCAN+rVV10's value.", "zero_point_term_to_add_eV": {"r²SCAN+rVV10": -0.04}}, {"quantity": "adsorption energy", "definition": "The energy of the path's start less that of the reactants apart. It's negative where the gas binds, before it reacts. Only places near the reacting sites were searched.", "eV": {"r²SCAN+rVV10": -0.19, "HSE06-D3(BJ)": -0.19, "rev-vdW-DF2": -0.18, "RPBE": 0.04}, "agreement": "The slab's 3 methods with dispersion agree on the sign, and span 0.01 eV, or 5% of r²SCAN+rVV10's value. RPBE, without dispersion, has the opposite sign to r²SCAN+rVV10.", "zero_point_term_to_add_eV": {"r²SCAN+rVV10": 0.02}}, {"quantity": "reaction energy", "definition": "The energy of the path's end less that of the reactants apart. It's negative where the step releases energy. The product is the minimum in which this path ends, and may not be the lowest.", "eV": {"r²SCAN+rVV10": 2.01, "HSE06-D3(BJ)": 1.93, "rev-vdW-DF2": 1.87, "RPBE": 2.82}, "agreement": "The slab's 3 methods with dispersion agree on the sign, and span 0.14 eV, or 7% of r²SCAN+rVV10's value. RPBE, without dispersion, has the same sign as r²SCAN+rVV10.", "zero_point_term_to_add_eV": {"r²SCAN+rVV10": 0.07}}], "rate_constants": {"about": "log₁₀ of rates in s⁻¹ over one saddle at one site, by harmonic transition-state theory. Each takes its method's energies, and r²SCAN+rVV10's quantum vibrations of the atoms that the zero-point terms cover, with those under 50 cm⁻¹ raised to that. The spread is that of the methods with dispersion. It isn't the whole error, since tunnelling, other paths, anharmonic motion and the other atoms' entropy are left out. None is given where a barrier is too low for the theory, or from a molecule that the method binds by under 3kT. They haven't been checked against measurements, and aren't rates of growth or etching.", "tables": [{"of": "From the gas over the saddle. It's for a free site and an ideal gas at 1 Torr, and holds while adsorbed molecules mostly desorb again. None is given where they would mostly fill the site. ", "rates": [{"celsius": 25, "log10_per_second": {"r²SCAN+rVV10": -57.5, "HSE06-D3(BJ)": -56.9, "rev-vdW-DF2": -52.4, "RPBE": -69.7}, "spread_in_decades": 5.1}, {"celsius": 250, "log10_per_second": {"r²SCAN+rVV10": -31.9, "HSE06-D3(BJ)": -31.6, "rev-vdW-DF2": -29.0, "RPBE": -38.9}, "spread_in_decades": 2.9}, {"celsius": 600, "log10_per_second": {"r²SCAN+rVV10": -18.2, "HSE06-D3(BJ)": -18.0, "rev-vdW-DF2": -16.5, "RPBE": -22.4}, "spread_in_decades": 1.7}]}, {"of": "From the path's start over the saddle. The molecule can desorb instead, so this doesn't rank gases by how readily they react. ", "rates": [{"celsius": 25, "log10_per_second": {"r²SCAN+rVV10": -51.7, "HSE06-D3(BJ)": -51.2, "rev-vdW-DF2": -46.4, "RPBE": null}, "spread_in_decades": 5.3}, {"celsius": 250, "log10_per_second": {"r²SCAN+rVV10": -25.1, "HSE06-D3(BJ)": -24.9, "rev-vdW-DF2": -22.1, "RPBE": null}, "spread_in_decades": 3.0}]}, {"of": "Backwards from the path's end over the saddle. ", "rates": [{"celsius": 25, "log10_per_second": {"r²SCAN+rVV10": -12.0, "HSE06-D3(BJ)": -12.8, "rev-vdW-DF2": -9.3, "RPBE": -10.6}, "spread_in_decades": 3.5}, {"celsius": 250, "log10_per_second": {"r²SCAN+rVV10": -1.3, "HSE06-D3(BJ)": -1.8, "rev-vdW-DF2": 0.2, "RPBE": -0.5}, "spread_in_decades": 2.0}, {"celsius": 600, "log10_per_second": {"r²SCAN+rVV10": 4.4, "HSE06-D3(BJ)": 4.1, "rev-vdW-DF2": 5.3, "RPBE": 4.9}, "spread_in_decades": 1.2}]}]}, "notes": ["A separate search over sites and conformers found no product of this equation alone that lies more than 0.05 eV below this path's."], "states": {"about": "All of these are r²SCAN+rVV10's, unless a key names another method. An atom's number is its place in the cell, and a bonded neighbour is any atom within about 1.3 times the sum of the covalent radii, which at a saddle can be a mere contact. Energies count from the surface before the step, with any arriving gas far away. An imaginary wavenumber is from DFT's curvature along a direction that the optimiser's model gave, so its size is roughly a lower limit. Stiff vibrations are the harmonic ones above 1300 cm⁻¹, of the atoms around the reacting bonds alone. A slab's gap and edges are those of the whole thin slab at its k-points, surface states and underside included, so they aren't the material's own. Those points omit Γ, so they can overstate even the slab's gap, and serve only to compare states. Where a molecule has no bound empty level, its LUMO is a state of its box. The dipole is the whole cell's, and is positive where its positive end is on top. Bader's charges are left out where their basins were doubtful, and on a slab with covalent bonds between like atoms, where their signs can mislead. Hirshfeld's are on another scale, and are usually several times smaller. ", "in_order": [{"state": "the surface before the step", "is": "a minimum", "lengths_Å": {"Si46–Si37": 2.35}, "bonded_neighbours_Å": {"Si37": "Si50 2.35, Si46 2.35, Si49 2.35, Si31 2.35", "Si46": "Br64 2.22, Si37 2.35, Si45 2.35, Si43 2.35"}, "hirshfeld_charges_e": {"Si37": -0.02, "Si46": 0.07}, "gap_eV": {"r²SCAN+rVV10": 1.28, "HSE06-D3(BJ)": 1.71}, "band_edges_from_the_vacuum_eV": {"r²SCAN+rVV10": {"highest_filled": -5.68, "lowest_empty": -4.4}, "HSE06-D3(BJ)": {"highest_filled": -6.01, "lowest_empty": -4.29}}, "dipole_e_Å": -0.48}, {"state": "the arriving gas", "is": "a molecule of HCl", "lengths_Å": {"Cl73–H74": 1.28}, "stiff_vibrations_per_cm": [2979], "bonded_neighbours_Å": {"Cl73": "H74 1.28", "H74": "Cl73 1.28"}, "hirshfeld_charges_e": {"Cl73": -0.11, "H74": 0.11}, "homo_lumo_gap_eV": {"r²SCAN+rVV10": 7.79, "HSE06-D3(BJ)": 8.3}}, {"state": "the path's start", "is": "a minimum", "energy_eV": -0.19, "lengths_Å": {"Si46–Cl73": 5.79, "Si37–H74": 4.81, "Cl73–H74": 1.28, "Si46–Si37": 2.35}, "stiff_vibrations_per_cm": [2885], "bonded_neighbours_Å": {"Si37": "Si50 2.35, Si46 2.35, Si49 2.35, Si31 2.36", "Si46": "Br64 2.23, Si37 2.35, Si43 2.35, Si45 2.35", "Cl73": "H74 1.28", "H74": "Cl73 1.28"}, "hirshfeld_charges_e": {"Si37": -0.02, "Si46": 0.08, "Cl73": -0.13, "H74": 0.06}, "gap_eV": {"r²SCAN+rVV10": 1.28, "HSE06-D3(BJ)": 1.72}, "dipole_e_Å": -0.72}, {"state": "the saddle", "is": "a saddle", "energy_eV": 3.55, "lengths_Å": {"Si46–Cl73": 2.93, "Si37–H74": 1.69, "Cl73–H74": 1.91, "Si46–Si37": 2.65}, "angles_deg": {"H74–Cl73–Si46": 35, "Si37–Si46–Cl73": 77, "Cl73–H74–Si37": 153, "Si46–Si37–H74": 41}, "imaginary_wavenumber_per_cm": 418, "bonded_neighbours_Å": {"Si37": "H74 1.69, Si50 2.34, Si31 2.38, Si49 2.39, Si46 2.65", "Si46": "H74 1.76, Br64 2.21, Si43 2.32, Si45 2.36, Si37 2.65", "Cl73": "Si48 2.35", "H74": "Si37 1.69, Si46 1.76"}, "hirshfeld_charges_e": {"Si37": 0.04, "Si46": 0.12, "Cl73": -0.08, "H74": -0.03}, "gap_eV": {"r²SCAN+rVV10": 1.2, "HSE06-D3(BJ)": 1.64}, "dipole_e_Å": -0.52, "other_bonds_since_the_reactants": "Si48–Cl73 formed"}, {"state": "the path's end", "is": "a minimum", "energy_eV": 2.01, "lengths_Å": {"Si46–Cl73": 2.04, "Si37–H74": 1.5, "Cl73–H74": 2.6, "Si46–Si37": 3.35}, "stiff_vibrations_per_cm": [2021], "bonded_neighbours_Å": {"Si37": "H74 1.50, Si31 2.32, Si50 2.34, Si49 2.34", "Si46": "Cl73 2.04, Br64 2.24, Si43 2.39, Si45 2.39", "Cl73": "Si46 2.04", "H74": "Si37 1.50"}, "hirshfeld_charges_e": {"Si37": 0.03, "Si46": 0.16, "Cl73": -0.04, "H74": -0.1}, "gap_eV": {"r²SCAN+rVV10": 1.33, "HSE06-D3(BJ)": 1.77}, "dipole_e_Å": -0.48}]}, "structures": {"about": "Positions in Å of the reacting groups and the atoms that hold them, with the vacuum along +z. The minima and saddles are r²SCAN+rVV10's. The slab is periodic in its plane, so two bonded atoms may be printed a cell apart.", "the path's start": "Si31 5.77 5.55 11.41; Si37 5.77 5.55 13.77; Si43 1.92 5.55 13.77; Si45 3.85 2.22 13.77; Si46 3.85 4.44 14.53; Si48 5.77 1.11 14.53; Si49 7.69 4.44 14.53; Si50 5.77 7.77 14.53; Br64 3.83 4.42 16.76; Cl73 5.80 5.66 19.84; H74 5.59 5.58 18.57", "the saddle": "Si31 5.75 5.51 11.42; Si37 5.88 5.59 13.80; Si43 1.92 5.65 13.70; Si45 3.85 2.19 13.79; Si46 3.66 4.40 14.60; Si48 5.78 1.23 14.76; Si49 7.86 4.49 14.55; Si50 5.76 7.80 14.57; Br64 3.24 4.68 16.75; Cl73 5.71 3.08 16.22; H74 5.39 4.42 14.91", "the path's end": "Si31 5.85 5.60 11.31; Si37 5.80 5.55 13.63; Si43 1.84 5.48 13.91; Si45 3.74 2.17 13.91; Si46 3.25 4.09 15.24; Si48 5.70 1.08 14.59; Si49 7.64 4.39 14.49; Si50 5.70 7.74 14.49; Br64 2.44 3.63 17.27; Cl73 4.85 4.98 16.16; H74 4.51 4.79 13.59"}, "run_times": ["r²SCAN+rVV10 relaxation in VASP, with the learned potential PET-MAD choosing the steps (72 atoms): 594 s on 16 vCPUs (AMD EPYC).", "r²SCAN+rVV10 single point in VASP, after a rough start in RPBE, 11 runs (72 to 74 atoms): 274 to 534 s each on 32 vCPUs (AMD EPYC, Intel Xeon).", "search for the step's paths with the learned potential PET-MAD and D3(BJ) (74 atoms): 2,318 s on 16 vCPUs (AMD EPYC).", "starts for a second search with the learned potential PET-MAD and D3(BJ) (74 atoms): 128 s on 8 vCPUs (Intel Xeon).", "searches for saddles and their ends with a learned potential, and not DFT (74 atoms): 39 s on one shared H100.", "single points on a second search's paths with the learned potential PET-MAD and D3(BJ) (74 atoms): 27 s on 4 vCPUs (Intel Xeon).", "r²SCAN+rVV10 relaxation in VASP, with the learned potential PET-MAD choosing the steps, 7 runs (72 to 74 atoms): 349 to 987 s each on 32 vCPUs (AMD EPYC, Intel Xeon).", "r²SCAN+rVV10 relaxation of a molecule in VASP, with the learned potential PET-MAD choosing the steps (2 atoms): 57 s on 8 vCPUs (AMD EPYC).", "r²SCAN+rVV10 single point of a molecule in VASP, after a rough start in RPBE (2 atoms): 91 s on 8 vCPUs (AMD EPYC).", "r²SCAN+rVV10 search for saddles and their ends in VASP, with the learned potential PET-MAD choosing the steps (74 atoms): 7,604 s on 32 vCPUs (AMD EPYC).", "search for the lowest product with the learned potential PET-MAD and D3(BJ) (74 atoms): 275 s on 16 vCPUs (AMD EPYC).", "first guesses at the step's saddles with the learned potential PET-MAD and D3(BJ) (74 atoms): 259 s on 16 vCPUs (AMD EPYC).", "relaxations with a learned potential, and not DFT (74 atoms): 27 s on one shared H100.", "checks of the proposed structures with the learned potential PET-MAD and D3(BJ) (74 atoms): 20 s on 8 vCPUs (Intel Xeon).", "rev-vdW-DF2 single point of a molecule in VASP, after a rough start in RPBE (2 atoms): 48 s on 8 vCPUs (AMD EPYC).", "RPBE single point of a molecule in VASP, after a rough start in RPBE (2 atoms): 26 s on 8 vCPUs (AMD EPYC).", "HSE06-D3(BJ) single point of a molecule in VASP, after a rough start in RPBE (2 atoms): 37 s on 8 vCPUs (AMD EPYC).", "rev-vdW-DF2 single point in VASP, after a rough start in RPBE, 4 runs (72 to 74 atoms): 194 to 329 s each on 16 vCPUs (AMD EPYC, Intel Xeon).", "RPBE single point in VASP, after a rough start in RPBE, 4 runs (72 to 74 atoms): 136 to 305 s each on 16 vCPUs (AMD EPYC, Intel Xeon).", "HSE06-D3(BJ) single point in VASP, after a rough start in RPBE, 4 runs (72 to 74 atoms): 1,195 to 1,837 s each on 32 vCPUs (Intel Xeon).", "r²SCAN+rVV10 force constants by finite differences in VASP, 4 runs (72 to 74 atoms): 3,415 to 6,976 s each on 32 vCPUs (AMD EPYC, Intel Xeon).", "r²SCAN+rVV10 force constants by finite differences in VASP (2 atoms): 359 s on 8 vCPUs (AMD EPYC)."]}